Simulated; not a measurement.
{"formula": "Sc6SiAs2S3", "space_group": "C2/m", "property": "relaxed structure and formation energy", "method": {"name": "r²SCAN", "program": "dft", "known_error": "On compounds other than oxides and halides in our tests, it missed measured formation enthalpies by 0.06 eV per atom and volumes by 1.6% on average. Its competing phases and elements may have used any of our builds. Put on one zero, their energies agreed within 0.13 meV per atom in nine of ten, but about one magnetic run in fifty ended in another state."}, "notes": ["A learned potential took the relaxation's first steps, and DFT finished it. No distortion of lower symmetry was looked for, except any that an order of spins or orbitals brings, so the crystal may be unstable against one.", "The hull is built from a list of measured and predicted phases of these elements, in the same method. Most of those were relaxed by a learned potential and then loosely by DFT, which in a few left the potential's cell as it was.", "In our tests the cohesive energies of 22 transition metals missed by 0.4 eV per atom on average, and a compound carries its elements' errors in proportion.", "The states at the Fermi level are averaged over about 0.1 eV.", "A label such as Sc1 counts that element's sites, in the structure's order.", "The formation energy is relative to hcp Sc (ferromagnetic in r²SCAN, unlike the real metal; the moments lower that metal by about 40 meV per Sc atom), diamond Si, black As (not its usual form) and orthorhombic S₈.", "Our list of phases has no other structure of this formula, so none was compared."], "structure": {"cell": {"a": 16.523, "b": 3.778, "c": 7.584, "beta": 103.41}, "sites": [["Sc", "4i", 0.1643, 0, 0.0806], ["Sc", "4i", 0.1667, 0, 0.5832], ["Sc", "4i", 0.499, 0, 0.2459], ["Si", "2a", 0, 0, 0], ["As", "4i", 0.3333, 0, 0.6664], ["S", "2c", 0, 0, 0.5], ["S", "4i", 0.3321, 0, 0.1675]], "relaxed_in": "r²SCAN", "before_relaxation": {"source": "a calculated one from the Alexandria database", "space_group": "C2/m", "cell": {"a": 16.54, "b": 3.784, "c": 7.592, "beta": 103.43}, "sites": [["Sc", "4i", 0.1646, 0, 0.0793], ["Sc", "4i", 0.1663, 0, 0.584], ["Sc", "4i", 0.4986, 0, 0.2467], ["Si", "2a", 0, 0, 0], ["As", "4i", 0.3333, 0, 0.6667], ["S", "2c", 0, 0, 0.5], ["S", "4i", 0.3321, 0, 0.1675]]}}, "values": {"formation_energy_eV_per_atom": -1.736, "energy_above_hull_meV_per_atom": 18, "cohesive_energy_eV_per_atom": 5.36, "band_gap_eV": 0.0, "states_at_fermi_level_per_eV_per_atom": 0.29, "unenhanced_sommerfeld_coefficient_mJ_per_K2_per_mol_of_atoms": 0.68, "density_g_per_cm3": 3.92, "volume_Å3_per_atom": 19.19, "magnetic_order": "none", "dimensions_of_bonding": 3, "is_polar": false, "nearest_neighbours_Å": {"Sc–Si": 2.64, "Sc–As": 2.67, "Sc–S": 2.67}, "neighbours": {"Sc1": "1 Si at 2.64 Å, 3 S (2 at 2.68 and 1 at 2.70 Å) and 2 As at 2.69 Å", "Sc2": "3 S (2 at 2.67 and 1 at 2.68 Å) and 3 As (2 at 2.67 and 1 at 2.68 Å) [ScS₃As₃ octahedron]", "Sc3": "2 Si at 2.66 Å, 3 S (1 at 2.68 and 2 at 2.70 Å) and 1 As at 2.70 Å", "Si": "6 Sc (2 at 2.64 and 4 at 2.66 Å) [octahedron]", "As": "6 Sc at 2.67 to 2.70 Å", "S1 and S2": "6 Sc at 2.67 to 2.70 Å"}, "shortest_distances_of_other_pairs_Å": {"Sc–Sc": 3.73, "Si–Si": 3.78}, "lowest_mixture_of_other_formulas": [{"formula": "Sc3As2S", "space_group": "Immm", "share_of_atoms": 0.5, "formation_energy_eV_per_atom": -1.797, "structure_is_from": "OQMD"}, {"formula": "Sc4SiS3", "space_group": "I4/mmm", "share_of_atoms": 0.444, "formation_energy_eV_per_atom": -1.817, "structure_is_by_analogy": true}, {"formula": "ScSi", "space_group": "Cmcm", "share_of_atoms": 0.056, "formation_energy_eV_per_atom": -0.87, "structure_is_from": "the Materials Project"}], "energy_above_that_mixture_meV_per_atom": 18}, "notes_on_the_results": {"notes": ["Through its 2 As and 3 S, Sc1 shares edges with 8 Sc, and corners with 9 Sc (Sc–S/As–Sc 88 to 179°). Through its 3 As and 3 S, Sc2 shares edges with 12 Sc, and corners with 6 Sc (Sc–S/As–Sc 178 to 180°). Through its 1 As and 3 S, Sc3 shares edges with 5 Sc, and corners with 10 Sc (Sc–S/As–Sc 88 to 180°). That count leaves out Si.", "No lower state came from starting with parallel spins."]}, "run_times": {"relaxation_and_ground_state": ["The learned potential PET-MAD, first guess at the structure, which DFT may not use (12 atoms): 12 s on 4 vCPUs (AMD EPYC).", "r²SCAN single point, 2 runs (12 atoms): 11 s (135 k-points, light settings) and 12 s (36 k-points, spin-polarised) on 4 vCPUs (AMD EPYC).", "r²SCAN single point, 3 runs (12 atoms): from 8 s (135 k-points, spin-polarised, light settings) to 13 s (450 k-points) on 16 vCPUs (AMD EPYC), summing to 29 s.", "r²SCAN relaxation (12 atoms, 200 k-points, 5 steps): 12 s on 16 vCPUs (AMD EPYC).", "r²SCAN single point with band energies (12 atoms, 240 k-points, bands at 282 k-points): 14 s on 16 vCPUs (AMD EPYC).", "Together these used 17 vCPU-minutes."]}}